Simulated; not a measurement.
{"formula": "Ni2RuPd", "space_group": "P4/mmm", "property": "Bader charges", "method": {"name": "r²SCAN, with Bader's analysis of the density", "program": "our DFT code", "known_error": "In our tests on over 100 crystals, our DFT code's and VASP's mean charges of an element differed by 0.01 e in the median, and by about 0.3 e at most, in perchlorates, where our DFT code's match a calculation with all the electrons."}, "notes": ["A Bader charge is not an oxidation state: in a salt it's usually smaller, and in an alloy it also counts how the atoms share the space.", "Our own script averages the atoms' charges, and gives any maximum of the density on a bond between two like atoms of a non-metal or metalloid to those atoms.", "Electrons between the atoms, as in an electride, count as an atom's unless the density has a maximum there."], "structure": {"cell": {"a": 2.626, "c": 7.169}, "sites": [["Ni", "2g", 0, 0, 0.2395], ["Ru", "1c", 0.5, 0.5, 0], ["Pd", "1d", 0.5, 0.5, 0.5]], "relaxed_in": "r²SCAN", "starting_structure": "a calculated one from the Alexandria database"}, "values": {"mean_charges_e": {"Ni": 0.12, "Ru": 0.0, "Pd": -0.25}, "mean_basin_volumes_Å3": {"Ni": 10.5, "Ru": 13.7, "Pd": 14.7}}, "ground_state": {"method": "r²SCAN", "program": "our DFT code", "energy_above_hull_meV_per_atom": 109, "magnetic_order": "none"}, "run_times": {"this_property": ["Our DFT code, r²SCAN single point with Bader charges (4 atoms, 4,332 k-points): 34 s on 4 vCPUs (Intel Xeon)."]}}